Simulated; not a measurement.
{"formula": "C8H8N2S2", "space_group": "P2_1/c", "property": "relaxed structure and formation energy", "method": {"name": "r²SCAN+rVV10", "program": "dft", "known_error": "On molecular and organic crystals with hydrogen in our tests, none with a Hubbard U, it put 14 formation energies 0.1 eV per atom below their measured enthalpies, and made volumes 5% too small, on average. Its competing phases and elements may have used any of our builds. Put on one zero, their energies agreed within 0.13 meV per atom in nine of ten, but about one magnetic run in fifty ended in another state."}, "notes": ["The hull is built from a list of measured and predicted phases of these elements, in the same method. Most of those were relaxed by a learned potential and then loosely by DFT, which in a few left the potential's cell as it was.", "The formation energy leaves out zero-point energy, which matters with so much hydrogen, and in our tests those of compounds rich in N–H bonds lay 0.06 to 0.19 eV per atom below their measured enthalpies.", "The cohesive energy is relative to free atoms, and not to free molecules.", "An organic compound can lie far above the hull and still keep, since its bonds change only over high barriers.", "The groups are judged by their atoms' distances, and leave out bonds to metals.", "A label such as C1 counts that element's sites, in the structure's order.", "The formation energy is relative to graphite, H₂ molecules, N₂ molecules and orthorhombic S₈.", "Our list of phases has no other structure of this formula, so none was compared.", "In a crystal of molecules, the gap in r²SCAN+rVV10 was typically 35 to 45% narrower than by G₀W₀ in our tests."], "values": {"formation_energy_eV_per_atom": -0.049, "energy_above_hull_meV_per_atom": 162, "cohesive_energy_eV_per_atom": 4.85, "band_gap_eV": 2.37, "gap_is_direct": true, "least_direct_gap_eV": 2.37, "density_g_per_cm3": 1.54, "volume_Å3_per_atom": 10.56, "magnetic_order": "none", "covalent_groups_of_non_metals_per_formula_unit": {"C8H8N2S2": 1}, "dimensions_of_bonding": 0, "is_polar": false, "nearest_neighbours_Å": {"H–N": 1.02, "C–H": 1.08, "C–N": 1.32, "C–C": 1.39, "C–S": 1.68}, "neighbours": {"C1, C2, C3 and C6": "1 H at 1.08 Å and 2 C at 1.39 to 1.40 Å (C–C–C 120 to 122°)", "C4 and C5": "3 C at 1.39 to 1.48 Å", "C7 and C8": "1 N at 1.32 to 1.33 Å, 1 C at 1.48 Å (N–C–C 116 to 117°) and 1 S at 1.68 Å", "H1, H2, H3 and H5": "1 C at 1.08 Å", "H4 and H7": "1 N at 1.02 Å, facing 1 S at 2.58 to 2.66 Å (N–H···S 165 to 170°)", "H6 and H8": "1 N at 1.02 Å, facing 1 S at 2.41 to 2.45 Å (N–H···S 168 to 177°)", "N1 and N2": "2 H at 1.02 Å (118 to 119° apart) and 1 C at 1.32 to 1.33 Å", "S1 and S2": "1 C at 1.68 Å"}, "lowest_mixture_of_other_formulas": [{"formula": "(NH4)2S", "space_group": "Fm-3m", "share_of_atoms": 0.412, "formation_energy_eV_per_atom": -0.377, "structure_is_from": "OQMD"}, {"formula": "C", "share_of_atoms": 0.4}, {"formula": "(NH4)2S5", "space_group": "P2_1/c", "share_of_atoms": 0.188, "formation_energy_eV_per_atom": -0.3, "structure_is_from": "the Materials Project"}], "energy_above_that_mixture_meV_per_atom": 162}, "structure": {"cell": {"a": 4.089, "b": 13.929, "c": 14.937, "beta": 96.92}, "sites": [["C", "4e", 0.0078, 0.1068, 0.2542], ["C", "4e", 0.0549, 0.1956, 0.7588], ["C", "4e", 0.0832, 0.7435, 0.6736], ["C", "4e", 0.1088, 0.6565, 0.1754], ["C", "4e", 0.1468, 0.1541, 0.1859], ["C", "4e", 0.1712, 0.2458, 0.6886], ["C", "4e", 0.2518, 0.6026, 0.1041], ["C", "4e", 0.2692, 0.0968, 0.1136], ["H", "4e", -0.0002, 0.5294, 0.2483], ["H", "4e", 0.0735, 0.1182, 0.7617], ["H", "4e", 0.1768, 0.7037, 0.6198], ["H", "4e", 0.1687, 0.2045, 0.0212], ["H", "4e", 0.2878, 0.2073, 0.6379], ["H", "4e", 0.3603, 0.1015, 0.9835], ["H", "4e", 0.4309, 0.5001, 0.1947], ["H", "4e", 0.4829, 0.0242, 0.5824], ["N", "4e", 0.2723, 0.1388, 0.0343], ["N", "4e", 0.3848, 0.5181, 0.1282], ["S", "4e", 0.2347, 0.6456, 0.9987], ["S", "4e", 0.4013, 0.5165, 0.6337]], "relaxed_in": "r²SCAN+rVV10", "before_relaxation": {"source": "a measured one from the Crystallography Open Database", "space_group": "P2_1/c", "cell": {"a": 4.278, "b": 14.049, "c": 14.994, "beta": 95.43}, "sites": [["C", "4e", 0.0107, 0.1057, 0.2557], ["C", "4e", 0.0556, 0.1986, 0.7586], ["C", "4e", 0.0826, 0.7454, 0.6742], ["C", "4e", 0.1078, 0.656, 0.1751], ["C", "4e", 0.1512, 0.1524, 0.1877], ["C", "4e", 0.1731, 0.2488, 0.6897], ["C", "4e", 0.2524, 0.6033, 0.1031], ["C", "4e", 0.2727, 0.0949, 0.1157], ["H", "4e", 0.0039, 0.5397, 0.2453], ["H", "4e", 0.0699, 0.1326, 0.7597], ["H", "4e", 0.159, 0.7107, 0.6281], ["H", "4e", 0.2017, 0.1921, 0.0278], ["H", "4e", 0.2663, 0.2166, 0.6449], ["H", "4e", 0.3398, 0.1041, 0.9924], ["H", "4e", 0.389, 0.5018, 0.1812], ["H", "4e", 0.4751, 0.0119, 0.5881], ["N", "4e", 0.2712, 0.135, 0.0361], ["N", "4e", 0.3879, 0.5216, 0.1269], ["S", "4e", 0.231, 0.6447, 0.9981], ["S", "4e", 0.4084, 0.5158, 0.6358]]}}, "measured": ["Measured at an unlisted temperature: a = 4.278 Å, b = 14.049 Å, c = 14.994 Å and β = 95.43° (Lytvynenko et al., New Journal of Chemistry, 2011; COD 7052726). The relaxed volume is 5.9% smaller. In the measured cell, the relaxed fractional coordinates put every atom but H within 0.06 Å of its measured place, and every H within 0.26 Å. A measured place of H is often rough, above all where it was found with X-rays, which hardly see H and put it too near the atom that it is bonded to."], "notes_on_the_results": {"notes": ["DFT reaches this structure both by itself and after a learned potential has taken the relaxation's first steps. No distortion of lower symmetry was looked for, except any that an order of spins or orbitals brings, so the crystal may be unstable against one.", "Its volume ends 6% smaller than in the measured structure from which it began. The calculation leaves out thermal and zero-point expansion.", "The strongest bonds, judged by their lengths, form separate C₈H₈N₂S₂ groups, and the shortest contact between those is H–H at 2.08 Å. Between atoms other than H it is C–N at 3.12 Å.", "No moments survive from a start with parallel spins.", "The band gap is direct, at Γ."]}, "run_times": {"relaxation_and_ground_state": ["The learned potential PET-MAD, first guess at the structure, which DFT may not use (80 atoms): 41 s on 4 vCPUs (AMD EPYC).", "r²SCAN+rVV10 single point, 2 runs (80 atoms, 12 k-points, spin-polarised): 11 to 12 s each on 16 vCPUs (AMD EPYC).", "r²SCAN+rVV10 relaxation, 5 runs (80 atoms): from 14 s (12 k-points, 2 steps) to 55 s (12 k-points, 12 steps) on 16 vCPUs, summing to 2.1 min.", "r²SCAN+rVV10 single point with band energies, 2 runs (80 atoms, 12 k-points): 14 s (bands at 5 k-points) and 20 s (bands at 28 k-points) on 16 vCPUs (Intel Xeon).", "Together these used 52 vCPU-minutes."]}}